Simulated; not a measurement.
{"formula": "LaNb7O12", "space_group": "P2_1/c", "property": "point defect", "of": {"defect": "La vacancy"}, "method": {"name": "r²SCAN supercell at one k-point, searched from several starting structures in PBEsol, corrected for its size, and set against HSE06's band edges", "program": "VASP 6.6.1, with our DFT code for the band edges and the permittivity, and pydefect 0.10.1 for the correction", "known_error": "This sort of defect wasn't checked systematically, but donors' levels deeper than 0.1 eV were 0.4 eV from measured ones on average, and anion vacancies' 0.6 eV; formation energies were 0.5 eV off for Schottky and Frenkel pairs, nearly all in halides, and a like calculation of neutral oxygen vacancies was 0.8 eV off."}, "notes": ["Charges from +3 to −3 were calculated, in a supercell of 80 atoms whose images lie 9.2 Å apart. There, at one mean-value k-point, away from Γ, VASP relaxed 14 defect structures with PBEsol, and then, with r²SCAN, the best at each charge that the defect held. A relaxation stops, often at its first step in the second functional, once it is predicted to gain under 4 meV more in the first or 8 meV in the second, and that gain is counted. One that runs out of steps may have up to 50 meV left. The size correction (after Kumagai and Oba) uses a static permittivity of 24 to 39 by axis.", "Two or more of the vacancy's holes can bond the anions around it in many ways, and the search began from few of those. In our tests on cations' vacancies a wider one lowered some states by over 1 eV, and changed the stable charges of 25 of 38, mostly by adding a positive one low in the gap. So at the charges that hold that many holes the energy may be too high, and a stable charge or a level may be missing or wrong. Whether a charge more positive than −2 is stable isn't known, since that turns on an energy that this method can't give."], "caution": "Some of these results are doubtful; see the notes after them.", "structure": {"cell": {"a": 10.797, "b": 9.226, "c": 10.341, "beta": 104.35}, "sites": [["La", "4e", 0.3335, 0.017, 0.0508], ["Nb", "4e", -0.0001, 0.1146, 0.8398], ["Nb", "4e", 0.1489, 0.6273, 0.9613], ["Nb", "4e", 0.1553, 0.1254, 0.6176], ["Nb", "4e", 0.2799, 0.1159, 0.4075], ["Nb", "4e", 0.2824, 0.6235, 0.2324], ["Nb", "4e", 0.4118, 0.6343, 0.0319], ["Nb", "4e", 0.419, 0.1192, 0.6846], ["O", "2a", 0, 0, 0], ["O", "2c", 0, 0, 0.5], ["O", "4e", 0.0043, 0.2323, 0.6839], ["O", "4e", 0.1363, 0.741, 0.621], ["O", "4e", 0.1388, 0.5056, 0.7839], ["O", "4e", 0.1508, 0.0089, 0.7937], ["O", "4e", 0.1508, 0.236, 0.9541], ["O", "4e", 0.2809, 0.7291, 0.4208], ["O", "4e", 0.2912, 0.2313, 0.2206], ["O", "4e", 0.4139, 0.7304, 0.6873], ["O", "4e", 0.4238, 0.2491, 0.0186], ["O", "4e", 0.4292, 0.502, 0.3562], ["O", "4e", 0.4309, 0.5007, 0.8621]], "relaxed_in": "r²SCAN", "starting_structure": "a calculated one from the Materials Project"}, "values": {"host_band_gap_eV": 1.21, "stable_charges": [-2, -3], "further_charges_may_be_stable": true, "transition_levels": [{"charges": "-2/-3", "above_valence_band_eV": null, "below_conduction_band_eV": null}], "formation_energy_with_fermi_level_at_valence_band_top_eV": {"-2": null, "-3": 3.25}, "formation_energy_with_fermi_level_in_mid_gap_eV": 1.44, "growth_for_these_energies": {"favours_the_defect": "most", "chemical_potentials_from_elements_at_0_K_eV": {"La": -4.93}, "in_equilibrium_with": ["solid Nb₂O₃ (structure by analogy)", "solid NbO₂ from the Materials Project"]}, "opposite_growth": {"chemical_potentials_from_elements_at_0_K_eV": {"La": -4.21}, "in_equilibrium_with": ["solid LaNb₃O₆ from our own calculations", "solid NbO from the Materials Project"], "adds_to_formation_energy_eV": 0.72}}, "ground_state": {"method": "r²SCAN", "program": "our DFT code", "energy_above_hull_meV_per_atom": 0, "magnetic_order": "none"}, "notes_on_the_results": {"notes": ["Aligned by the mean electrostatic potential, HSE06's valence-band top lies 0.33 eV below r²SCAN's, and its conduction-band bottom 0.26 eV above r²SCAN's, whose gap is 0.61 eV with the supercell's settings. Unless it is said below, a deep level stays put while those edges move, so its depth changes by that edge's shift.", "The level (−2/−3) isn't settled: at a charge of −2, not every starting structure settled in the search for a distortion that traps its hole. It isn't known whether the defect can turn positive.", "At a charge of −3, its 8 nearest O (at first 2.41 to 2.89 Å away) move about 0.15 Å outwards.", "These further numbers aren't settled. With a calculated band mass of 1.5 free-electron masses, a hydrogen-like model would bind the hole at a charge of −2 by roughly 0.19 eV.", "These numbers aren't settled, and are only for information. With the Fermi level at the valence-band top, the formation energy came out at 2.95 eV or less at a charge of 0, 2.98 eV or less at −1 and 3.06 eV or less at −2. A bound isn't a run's energy, but that of the next charge with a weakly bound carrier added.", "O₂ is taken as no richer than at 1000 K and 1 bar, and all else is at 0 K. With the Fermi level less than 0.12 eV below the conduction-band bottom its energy is below zero, so it would form until it had pushed the Fermi level back.", "The size correction reaches 1.8 eV, so the energy at a charge of −3 is less sure.", "The remaining notes are on the crystal's structure and ground state.", "At its size, the gap in r²SCAN is typically 20 to 40% too narrow, by our tests, and can be under half the real one."]}, "run_times": {"this_property": ["Our DFT code, r²SCAN single point (80 atoms, 12 k-points): 94 s on 4 vCPUs (Intel Xeon Platinum 8488C).", "Our DFT code, HSE06 single point (80 atoms, 6 k-points): 5.6 min on 32 vCPUs (AMD EPYC).", "Our DFT code, r²SCAN single point with band energies (80 atoms, 24 k-points, bands at 4 k-points): 76 s on 4 vCPUs (Intel Xeon 6975P-C).", "Our DFT code, r²SCAN DFPT Γ-point phonons, permittivity and Born charges with their ground state (80 atoms, 36 k-points, further k-points of its own for the field's response): 46 s on one H100 GPU.", "pydefect, finite-size charge corrections, 15 runs: 2 to 3 s each on 4 vCPUs (Intel Xeon), summing to 31 s.", "Its runs, timed or not, include those on the perfect crystal, and any on an element, but not those behind its hull of competing phases."]}}